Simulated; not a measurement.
{"formula": "C9H10AgClN6O4", "space_group": "P-1", "property": "band gap", "method": {"name": "HSE06, without phonons or spin–orbit coupling, but for the values that name the coupling", "program": "dft", "known_error": ""}, "notes": ["Coordinates of k are in the reciprocal axes of the conventional cell."], "values": {"band_gap_eV": 3.48, "gap_type": "direct", "valence_top_at": "zone-boundary point k = (0.5, 0, 0)", "conduction_bottom_at": "zone-boundary point k = (0.5, 0, 0)", "least_direct_gap_eV": 3.48, "band_gap_with_spin_orbit_eV": 3.45}, "structure": {"cell": {"a": 6.202, "b": 10.625, "c": 11.341, "alpha": 111.82, "beta": 99.64, "gamma": 91.47}, "sites": [["Ag", "2i", 0.1673, 0.1101, 0.093], ["C", "2i", 0.0606, 0.6351, 0.942], ["C", "2i", 0.1472, 0.1369, 0.394], ["C", "2i", 0.2573, 0.1195, 0.5085], ["C", "2i", 0.2764, 0.5316, 0.6046], ["C", "2i", 0.275, 0.8156, 0.0389], ["C", "2i", 0.3058, 0.1517, 0.8374], ["C", "2i", 0.4105, 0.6364, 0.7157], ["C", "2i", 0.41, 0.2812, 0.8927], ["C", "2i", 0.42, 0.0423, 0.8463], ["O", "2i", 0.0195, 0.3503, 0.7293], ["O", "2i", 0.2316, 0.8321, 0.2927], ["O", "2i", 0.2282, 0.7642, 0.469], ["O", "2i", 0.36, 0.621, 0.2845], ["N", "2i", 0.0623, 0.1526, 0.3024], ["N", "2i", 0.071, 0.7713, 0.973], ["N", "2i", 0.2433, 0.5897, 0.9834], ["N", "2i", 0.3724, 0.9422, 0.0929], ["N", "2i", 0.3804, 0.7056, 0.0454], ["N", "2i", 0.484, 0.2786, 0.1954], ["H", "2i", 0.0849, 0.4329, 0.1125], ["H", "2i", 0.2045, 0.5772, 0.5372], ["H", "2i", 0.1362, 0.1347, 0.7881], ["H", "2i", 0.1485, 0.486, 0.6359], ["H", "2i", 0.1866, 0.0272, 0.5139], ["H", "2i", 0.2426, 0.2079, 0.5942], ["H", "2i", 0.339, 0.3733, 0.8931], ["H", "2i", 0.3781, 0.4521, 0.5591], ["H", "2i", 0.3405, 0.9392, 0.8024], ["H", "2i", 0.4306, 0.1099, 0.5039], ["Cl", "2i", 0.2009, 0.7165, 0.3291]], "relaxed_in": "r²SCAN+rVV10", "starting_structure": "a measured one from the Crystallography Open Database"}, "ground_state": {"method": "r²SCAN+rVV10", "program": "dft", "energy_above_hull_meV_per_atom": 532, "band_gap_eV": 2.3, "magnetic_order": "none"}, "notes_on_the_results": {"notes": ["The valence bands are as high at a point near k = (0.38, 0.17, −0.33), to within 0.01 eV.", "The gap with spin–orbit coupling is HSE06's, less the 0.03 eV that the coupling takes from the gap in r²SCAN on this structure.", "The remaining notes are on the crystal's structure and ground state.", "Its volume ends 6% smaller than in the measured structure from which it began. The calculation leaves out thermal and zero-point expansion."]}, "run_times": {"this_property": ["HSE06 single point with band energies (62 atoms, 16 k-points, bands at 5 k-points): 87 s on 32 vCPUs (Intel Xeon).", "r²SCAN single point, 2 runs (62 atoms): 13 s (16 k-points) and 33 s (60 k-points) on 16 vCPUs (Intel Xeon).", "r²SCAN single point with band energies, 2 runs (62 atoms, 16 k-points): 14 s (bands at 22 k-points) and 46 s (bands at 82 k-points) on 16 vCPUs (Intel Xeon).", "r²SCAN+SOC single point with band energies (62 atoms, 16 k-points, with a search for the band edges over many further k-points): 70 s on 16 vCPUs (Intel Xeon).", "Together these used 93 vCPU-minutes.", "Of these, the runs added for a study of the band edges with spin–orbit coupling (methods run: r²SCAN, r²SCAN+SOC) used 47 vCPU-minutes.", "A calculation may also rest on runs that weren't added for it."]}}